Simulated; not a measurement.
{"formula": "V9GaGeSi", "space_group": "Pmm2", "property": "electric field gradients and quadrupole couplings", "method": {"name": "r²SCAN", "program": "dft", "known_error": "In our tests on 74 crystals, none a known magnet or with a U, 83 quadrupole couplings lay typically 10% from the measured ones, but small ones can be far off, and in four salts with nearly degenerate d orbitals Fe's Mössbauer splittings were mostly 1.6 to 3 times too large."}, "notes": ["The gradients are for atoms at rest. Vzz is the tensor's principal value of largest size. A coupling is the size of eQVzz/h, for the isotope's tabulated quadrupole moment Q (Stone, IAEA, INDC(NDS)-0833, 2021). A site's number counts its element's sites in the structure's order.", "The gradients are those of the magnetic state, whose order, uneven filling of the orbitals or slight distortion can give a site a gradient or an asymmetry that the structure's symmetry forbids. Where it makes a site's atoms differ, the largest is given. An NQR line leaves out the hyperfine field of that order, which would split it."], "caution": "Some of these results are doubtful; see the notes after them.", "structure": {"cell": {"a": 4.726, "b": 4.721, "c": 14.17}, "sites": [["V", "1a", 0, 0, 0], ["V", "1a", 0, 0, 0.1631], ["V", "1a", 0, 0, 0.3289], ["V", "1a", 0, 0, 0.4958], ["V", "1a", 0, 0, 0.6645], ["V", "1a", 0, 0, 0.8317], ["V", "2f", 0.2475, 0.5, 0.4099], ["V", "2f", 0.2503, 0.5, 0.7473], ["V", "2f", 0.2554, 0.5, 0.0841], ["V", "2h", 0.5, 0.2454, 0.9175], ["V", "2h", 0.5, 0.2475, 0.5804], ["V", "2h", 0.5, 0.2549, 0.2446], ["Ga", "1b", 0, 0.5, 0.5792], ["Ga", "1b", 0, 0.5, 0.9155], ["Ge", "1c", 0.5, 0, 0.4122], ["Ge", "1c", 0.5, 0, 0.7484], ["Si", "1b", 0, 0.5, 0.2467], ["Si", "1c", 0.5, 0, 0.0816]], "relaxed_in": "r²SCAN", "starting_structure": "a calculated one from the Materials Project"}, "values": {"sites": {"V1": {"Vzz_1e21_V_per_m2": 3.23, "asymmetry": 0.21, "isotope": "51V", "quadrupole_coupling_size_MHz": 4.07, "highest_NQR_line_MHz": 0.867}, "V2": {"Vzz_1e21_V_per_m2": 3.47, "asymmetry": 0.04, "isotope": "51V", "quadrupole_coupling_size_MHz": 4.37, "highest_NQR_line_MHz": 0.936}, "V3": {"Vzz_1e21_V_per_m2": 1.98, "asymmetry": 0.91, "isotope": "51V", "quadrupole_coupling_size_MHz": 2.49, "highest_NQR_line_MHz": 0.486}, "V4": {"Vzz_1e21_V_per_m2": 1.58, "asymmetry": 0.69, "isotope": "51V", "quadrupole_coupling_size_MHz": 1.99, "highest_NQR_line_MHz": 0.405}, "V5": {"Vzz_1e21_V_per_m2": 1.77, "asymmetry": 0.49, "isotope": "51V", "quadrupole_coupling_size_MHz": 2.22, "highest_NQR_line_MHz": 0.464}, "V6": {"Vzz_1e21_V_per_m2": 1.75, "asymmetry": 0.49, "isotope": "51V", "quadrupole_coupling_size_MHz": 2.2, "highest_NQR_line_MHz": 0.459}, "V7": {"Vzz_1e21_V_per_m2": 1.93, "asymmetry": 0.59, "isotope": "51V", "quadrupole_coupling_size_MHz": 2.42, "highest_NQR_line_MHz": 0.5}, "V8": {"Vzz_1e21_V_per_m2": 2.42, "asymmetry": 0.15, "isotope": "51V", "quadrupole_coupling_size_MHz": 3.05, "highest_NQR_line_MHz": 0.651}, "V9": {"Vzz_1e21_V_per_m2": 2.24, "asymmetry": 0.07, "isotope": "51V", "quadrupole_coupling_size_MHz": 2.82, "highest_NQR_line_MHz": 0.604}, "V10": {"Vzz_1e21_V_per_m2": 2.64, "asymmetry": 0.15, "isotope": "51V", "quadrupole_coupling_size_MHz": 3.31, "highest_NQR_line_MHz": 0.709}, "V11": {"Vzz_1e21_V_per_m2": 2.48, "asymmetry": 0.6, "isotope": "51V", "quadrupole_coupling_size_MHz": 3.12, "highest_NQR_line_MHz": 0.643}, "V12": {"Vzz_1e21_V_per_m2": 2.0, "asymmetry": 0.01, "isotope": "51V", "quadrupole_coupling_size_MHz": 2.51, "highest_NQR_line_MHz": 0.539}, "Ga1": {"Vzz_1e21_V_per_m2": 0.56, "asymmetry": 0.85, "Vzz_axis": "along c", "isotope": "69Ga", "quadrupole_coupling_size_MHz": 2.3, "highest_NQR_line_MHz": 1.28}, "Ga2": {"Vzz_1e21_V_per_m2": -0.44, "asymmetry": 0.91, "Vzz_axis": "along b", "isotope": "69Ga", "quadrupole_coupling_size_MHz": 1.83, "highest_NQR_line_MHz": 1.03}, "Ge1": {"Vzz_1e21_V_per_m2": 0.49, "asymmetry": 0.44, "isotope": "73Ge", "quadrupole_coupling_size_MHz": 2.34, "highest_NQR_line_MHz": 0.384}, "Ge2": {"Vzz_1e21_V_per_m2": 0.75, "asymmetry": 0.14, "isotope": "73Ge", "quadrupole_coupling_size_MHz": 3.56, "highest_NQR_line_MHz": 0.592}, "Si1": {"Vzz_1e21_V_per_m2": -0.59, "asymmetry": 0.46}, "Si2": {"Vzz_1e21_V_per_m2": -0.47, "asymmetry": 0.44}}}, "ground_state": {"method": "r²SCAN", "program": "dft", "energy_above_hull_meV_per_atom": 19, "magnetic_order": "ferromagnetic", "kind_of_order_is_decided_in_this_method": false}, "notes_on_the_results": {"notes": ["By Löwdin's projections, Ga1's p orbital along the axis of Vzz holds 0.98 electrons, and the two across it 0.99 each on average; Ga2's p orbital along the axis of Vzz holds 0.98 electrons, and the two across it 0.99 each on average. These counts move charge from anions to cations, so they compare only between sites with like neighbours, and to about 0.03 electron. In our tests an imbalance of under 0.2 electron followed the gradient poorly.", "At V1, V2, V3, V4, V5, V6, V7, V8, V9, V10, V11, V12, Ge1, Ge2, Si1 and Si2, a coarser mesh of k-points may change the gradient by up to a quarter, or by 0.04 × 10²¹ V/m² where it is small.", "Where the asymmetry is near 1, Vzz's sign and axis say little.", "The remaining notes are on the crystal's structure and ground state.", "The magnetic order is undecided, since the lowest states are too close to rank with confidence. DFT often gives a metal weak moments that the real one lacks, so this one's may not be real."]}, "run_times": {"this_property": ["r²SCAN single point with electric field gradients, 2 runs (24 atoms, spin-polarised): 5.9 min (324 k-points) and 8.6 min (600 k-points) on 16 vCPUs (Intel Xeon).", "r²SCAN single point (24 atoms, 288 k-points, spin-polarised): 5.7 min on 16 vCPUs (Intel Xeon).", "Together these used 5.4 vCPU-hours."]}}